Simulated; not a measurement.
{"formula": "Pb2FePaO8", "space_group": "Cmmm", "property": "electric field gradients and quadrupole couplings", "method": {"name": "r²SCAN", "program": "dft", "known_error": "In our tests on 74 crystals, none a known magnet or with a U, 83 quadrupole couplings lay typically 10% from the measured ones, but small ones can be far off, and in four salts with nearly degenerate d orbitals Fe's Mössbauer splittings were mostly 1.6 to 3 times too large."}, "notes": ["The gradients are for atoms at rest. Vzz is the tensor's principal value of largest size. A coupling is the size of eQVzz/h, for the isotope's tabulated quadrupole moment Q (Stone, IAEA, INDC(NDS)-0833, 2021). A site's number counts its element's sites in the structure's order.", "Spin–orbit coupling is left out, which can move the gradients at and beside Pb and Pa. In our tests it moved some heavy elements' by next to nothing, and Bi's in Bi₂Se₃ by over half.", "We haven't compared a gradient at Pb with measurement, so the known error doesn't cover it.", "The gradients are those of the magnetic state, whose order, uneven filling of the orbitals or slight distortion can give a site a gradient or an asymmetry that the structure's symmetry forbids. Where it makes a site's atoms differ, the largest is given. An NQR line leaves out the hyperfine field of that order, which would split it.", "The remaining notes are on the crystal's structure and ground state.", "Few compounds of Pa have been made, so a missing competing phase is likelier than usual.", "r²SCAN can choose the wrong magnetic order, or give one to a crystal that really has none."], "caution": "Some of these results are doubtful; see the notes after them.", "values": {"sites": {"Pb": {"Vzz_1e21_V_per_m2": -8.72, "asymmetry": 0.48}, "Fe": {"Vzz_1e21_V_per_m2": -1.28, "asymmetry": 0.28}, "Pa": {"Vzz_1e21_V_per_m2": null}, "O1": {"Vzz_1e21_V_per_m2": -12.8, "asymmetry": 0.02, "Vzz_axis": "along a", "isotope": "17O", "quadrupole_coupling_size_MHz": 7.95, "highest_NQR_line_MHz": 2.39}, "O2": {"Vzz_1e21_V_per_m2": -6.49, "asymmetry": 0.89, "Vzz_axis": "along a", "isotope": "17O", "quadrupole_coupling_size_MHz": 4.02, "highest_NQR_line_MHz": 1.08}, "O3": {"Vzz_1e21_V_per_m2": 6.97, "asymmetry": 0.57, "Vzz_axis": "towards a neighbouring Pb", "isotope": "17O", "quadrupole_coupling_size_MHz": 4.32, "highest_NQR_line_MHz": 1.23}}}, "structure": {"cell": {"a": 6.982, "b": 7.042, "c": 6.624}, "sites": [["Pb", "4k", 0, 0, 0.237], ["Fe", "2b", 0.5, 0, 0], ["Pa", "2c", 0.5, 0, 0.5], ["O", "4i", 0, 0.2109, 0], ["O", "4j", 0, 0.1898, 0.5], ["O", "8o", 0.3134, 0, 0.2385]], "relaxed_in": "r²SCAN", "starting_structure": "a calculated one from the Alexandria database"}, "ground_state": {"method": "r²SCAN", "program": "dft", "energy_above_hull_meV_per_atom": 81, "magnetic_order": "antiferromagnetic"}, "notes_on_the_results": {"notes": ["In 10²¹ V/m², Vzz comes out as +58.0 (asymmetry 0.59) at Pa. That isn't given as a value, since the f shell may be partly filled, and this calculation can't be relied on for which of its orbitals are filled.", "By Löwdin's projections, O1's p orbital along the axis of Vzz holds 1.87 electrons, and the two across it 1.56 each on average; O2's p orbital along the axis of Vzz holds 1.76 electrons, and the two across it 1.57 each on average; O3's p orbital along the axis of Vzz holds 1.54 electrons, and the two across it 1.69 each on average. These counts move charge from anions to cations, so they compare only between sites with like neighbours, and to about 0.03 electron. In our tests such counts followed large changes of a gradient, but not always those of about 10%.", "Where the asymmetry is near 1, Vzz's sign and axis say little.", "The remaining notes are on the crystal's structure and ground state.", "Without a U, the gap in r²SCAN of a compound with moments on an open d shell can be several times too narrow."]}, "run_times": {"this_property": ["r²SCAN single point with electric field gradients (24 atoms, 120 k-points, spin-polarised): 40 s on 16 vCPUs (Intel Xeon).", "r²SCAN single point (24 atoms, 120 k-points, spin-polarised): 44 s on 16 vCPUs (Intel Xeon).", "Together these used 22 vCPU-minutes."]}}